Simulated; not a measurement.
{"formula": "GdB6", "space_group": "Pm-3m", "property": "the elastic constants, and the bulk, shear and Young's moduli", "method": {"name": "small strains, starting from the crystal as relaxed in LAK", "program": "VASP 6.6.1", "run_in": "LAK", "as_run": ["VASP strained the relaxed crystal, in LAK."], "in_general": "The cell is strained slightly along each independent direction, its atoms are relaxed, and the elastic constants are read from the stresses, in the ground state's own method and magnetic order. The moduli are Hill's means for a dense polycrystal at 0 K. They say how a perfect crystal gives at first, and nothing of when it yields or breaks. Our DFT code, VASP or ABINIT gives the forces and stresses, and our own scripts fit the constants to them. Outside our DFT code they also relax the atoms, and they correct VASP's stress for its cutoff."}, "notes": ["VASP strained the relaxed crystal, in LAK."], "caution": "Some of these results are doubtful; see the notes after them.", "structure": {"cell": {"a": 4.112}, "sites": [["Gd", "1a", 0, 0, 0], ["B", "6f", 0.1992, 0.5, 0.5]], "relaxed_in": "LAK", "starting_structure": "a measured one from the Crystallography Open Database"}, "values": {"bulk_modulus_in_GPa": 179, "shear_modulus_in_GPa": 100, "Young's_modulus_in_GPa": 253}, "notes_on_the_results": {"notes": ["Elastic constants in GPa (atoms relaxed under strains of about 2%, averaged over magnetic domains): C₁₁ = 486, C₁₂ = 25.8, C₄₄ = 52.8.", "A polycrystal, by Hill's mean: bulk modulus 179 GPa, shear modulus 100 GPa, Young's modulus 253 GPa, Poisson's ratio 0.26. The crystal is so anisotropic that the mean is only a rough guide, since Reuss's and Voigt's bounds put the shear modulus between 76.3 and 124 GPa."]}, "run_times": {"this_calculation": ["The learned potential PET-OMat, finite-difference Hessian to precondition DFT's relaxation, 5 runs (14 atoms): 11 s each on 4 vCPUs (AMD EPYC), summing to 55 s.", "VASP, LAK relaxation in a fixed cell for the elastic constants, 4 runs (14 atoms, 1,400 k-points, spin-polarised, 3 steps): 26 to 49 min each on 32 vCPUs, summing to 2.5 h.", "VASP, LAK relaxation in a fixed cell for the elastic constants (14 atoms, 1,400 k-points, spin-polarised, 2 steps): 21 min on 16 vCPUs (AMD EPYC).", "Together these used 85 vCPU-hours."]}}